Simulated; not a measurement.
{"formula": "KCr4VSe8", "space_group": "P-1", "property": "Bader charges", "method": {"name": "r²SCAN, with Bader's analysis of the density", "program": "our DFT code", "known_error": "In our tests on over 100 crystals, our DFT code's and VASP's mean charges of an element differed by 0.01 e in the median, and by about 0.3 e at most, in perchlorates, where our DFT code's match a calculation with all the electrons."}, "notes": ["Sites are numbered by element in the order of the structure's list, and are given only where an element's atoms differ by 0.05 e or more.", "A Bader charge is not an oxidation state: in a salt it's usually smaller, and in an alloy it also counts how the atoms share the space.", "Our own script averages the atoms' charges, and gives any maximum of the density on a bond between two like atoms of a non-metal or metalloid to those atoms.", "The remaining notes are on the crystal's structure and ground state.", "r²SCAN can choose the wrong magnetic order, or give one to a crystal that really has none."], "caution": "The crystal's structure or ground state is in some doubt; see the notes after the results.", "values": {"mean_charges_e": {"K": 0.85, "Cr": 1.25, "V": 1.42, "Se": -0.91}, "charges_of_unlike_sites_e": {"Se1": -0.94, "Se2": -0.94, "Se3": -0.84, "Se4": -0.92}, "mean_basin_volumes_Å3": {"K": 23.1, "Cr": 10.8, "V": 10.3, "Se": 28.8}}, "structure": {"cell": {"a": 3.691, "b": 9.124, "c": 9.581, "alpha": 104.71, "beta": 100.29, "gamma": 90.13}, "sites": [["K", "1a", 0, 0, 0], ["Cr", "2i", 0.1632, 0.475, 0.3155], ["Cr", "2i", 0.2076, 0.835, 0.4092], ["V", "1e", 0.5, 0.5, 0], ["Se", "2i", 0.0784, 0.6549, 0.1527], ["Se", "2i", 0.2612, 0.3453, 0.5245], ["Se", "2i", 0.3243, 0.0113, 0.6603], ["Se", "2i", 0.4056, 0.6779, 0.8296]], "relaxed_in": "r²SCAN", "starting_structure": "a calculated one, made by putting other elements into a structure from the Materials Project or the Crystallography Open Database and relaxing it with the learned potential PET-OMat"}, "ground_state": {"method": "r²SCAN", "program": "our DFT code", "energy_above_hull_meV_per_atom": null, "magnetic_order": "ferromagnetic"}, "notes_on_the_results": {"notes": ["The remaining notes are on the crystal's structure and ground state.", "The crystal's relaxation began in space group C2/m with 14 atoms in the primitive cell, and didn't keep that symmetry.", "Without a U, the gap in r²SCAN of a compound with moments on an open d shell can be several times too narrow.", "The d electrons can settle in several states here, and a plain start needn't reach the lowest. So after a first relaxation and search of the magnetic orders, our DFT code searched for it, on coarse settings and with no symmetry imposed. The r²SCAN structure and order were then found again, starting from that search's orbitals. A lower state may still exist, as in a larger cell. The crystal isn't compared with competing phases, since their orbitals weren't searched in that way."]}, "run_times": {"this_property": ["Our DFT code, r²SCAN single point with Bader charges (14 atoms, 144 k-points, spin-polarised): 6.0 min on 4 vCPUs (Intel Xeon)."]}}